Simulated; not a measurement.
{"formula": "Ti12CuIn3", "space_group": "P4/mmm", "property": "magnetic moments under pressure", "method": {"name": "r²SCAN, from cells of slightly less and more volume with the shape and atoms relaxed, at 0 K", "program": "dft", "known_error": "In our tests of r²SCAN on three strongly magnetic metals, the net moment's fall with pressure was within 12% of the measured one in two of them, but three times too small in YFe₂, and in 29 crystals whose d ln m/d ln V was 1 or more, another meta-GGA found no magnetic order in half, and typically differed by a factor of two in the rest."}, "notes": ["The remaining notes are on the crystal's structure and ground state.", "r²SCAN can give a metal moments that are too large, or that the real one lacks, and can choose the wrong order."], "caution": "Some of these results are doubtful; see the notes after them.", "structure": {"cell": {"a": 4.168, "c": 16.377}, "sites": [["Ti", "1a", 0, 0, 0], ["Ti", "1b", 0, 0, 0.5], ["Ti", "2g", 0, 0, 0.2375], ["Ti", "4i", 0, 0.5, 0.1115], ["Ti", "4i", 0, 0.5, 0.3688], ["Cu", "1c", 0.5, 0.5, 0], ["In", "1d", 0.5, 0.5, 0.5], ["In", "2h", 0.5, 0.5, 0.2401]], "relaxed_in": "r²SCAN", "starting_structure": "a calculated one from the Alexandria database"}, "values": {"log_moment_slope_with_log_volume": 1.7, "hydrostatic_bulk_modulus_GPa": 103}, "ground_state": {"method": "r²SCAN", "program": "dft", "energy_above_hull_meV_per_atom": 41, "magnetic_order": "ferrimagnetic", "kind_of_order_is_decided_in_this_method": false}, "notes_on_the_results": {"notes": ["Those differ slightly, which adds to the error of any difference between the runs, and can by itself fail a check.", "With 2% less and more volume (steps of 0.02 in ln V), and the shape and atoms relaxed, in the same magnetic order, the pressure changes by +2.13 and −1.98 GPa, which is a bulk modulus of 103 GPa. Each 1% of volume changes a by 0.37% and c by 0.26%.", "The integral of the spin density's size, which is 0.90 μB per atom, changes by −3.60% when squeezed and by +3.21% when stretched, so d ln m/d ln V is 1.70. The net moment changes by −0.081 and +0.090 μB per formula unit.", "Its elastic constants didn't settle whether the structure is mechanically stable, and these results are for it with its symmetry kept.", "The remaining notes are on the crystal's structure and ground state.", "The magnetic order is undecided, since the runs disagree on how the lowest states rank."]}, "run_times": {"this_property": ["r²SCAN relaxation in a fixed cell, 7 runs (16 atoms, 288 k-points, spin-polarised): from 49 s (2 steps) to 2.4 min (4 steps) on 16 vCPUs (Intel Xeon), summing to 9.7 min.", "r²SCAN relaxation in a fixed cell, 2 runs (16 atoms, 288 k-points, spin-polarised, 3 steps): 13 to 21 min each on 16 vCPUs (Intel Xeon).", "Together these used 12 vCPU-hours."]}}